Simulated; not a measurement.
{"formula": "Na3VO2S2", "space_group": "Pbca", "property": "band gap", "method": {"name": "HSE06, without phonons or spin–orbit coupling, but for the values that name the coupling", "program": "dft", "known_error": "In our tests on 25 oxides of early transition metals to which it gave 2 to 4 eV, HSE06 missed the measured gap, mostly an edge of absorption, by 0.4 eV on average, and was usually too wide."}, "notes": ["Coordinates of k are in the reciprocal axes of the conventional cell."], "structure": {"cell": {"a": 5.91, "b": 17.563, "c": 11.61}, "sites": [["Na", "8c", 0.1391, 0.0485, 0.1713], ["Na", "8c", 0.2117, 0.7383, 0.1221], ["Na", "8c", 0.2391, 0.5995, 0.8721], ["V", "8c", 0.1645, 0.1117, 0.4415], ["O", "8c", 0.118, 0.6153, 0.0628], ["O", "8c", 0.2422, 0.5385, 0.3619], ["S", "8c", 0.205, 0.7186, 0.3714], ["S", "8c", 0.2309, 0.6018, 0.6236]], "relaxed_in": "r²SCAN", "starting_structure": "a measured one from the Crystallography Open Database"}, "values": {"band_gap_eV": 3.38, "gap_type": "indirect", "valence_top_at": "zone-boundary point k = (0.5, 0, 0)", "conduction_bottom_at": "Γ", "least_direct_gap_eV": 3.42, "least_direct_gap_at": "Γ", "band_gap_with_spin_orbit_eV": 3.37}, "ground_state": {"method": "r²SCAN", "program": "dft", "energy_above_hull_meV_per_atom": 0, "band_gap_eV": 2.6, "magnetic_order": "none"}, "notes_on_the_results": {"notes": ["The gap with spin–orbit coupling is HSE06's, less the 0.01 eV that the coupling takes from the gap in r²SCAN on this structure."]}, "run_times": {"this_property": ["HSE06 single point with band energies (64 atoms, 4 k-points, bands at 8 k-points): 40 s on 32 vCPUs (AMD EPYC).", "r²SCAN+SOC single point with band energies (64 atoms, 8 k-points, with a search for the band edges over many further k-points): 69 s on 16 vCPUs (AMD EPYC).", "Together these used 40 vCPU-minutes.", "Of these, the runs added for a study of the band edges with spin–orbit coupling (methods run: r²SCAN+SOC) used 18 vCPU-minutes.", "A calculation may also rest on runs that weren't added for it."]}}